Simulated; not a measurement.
{"formula": "Ca6Se5", "space_group": "C2/m", "property": "Bader charges", "method": {"name": "r²SCAN+rVV10, with Bader's analysis of the density", "program": "our DFT code", "known_error": "In our tests on over 100 crystals, our DFT code's and VASP's mean charges of an element differed by 0.01 e in the median, and by about 0.3 e at most, in perchlorates, where our DFT code's match a calculation with all the electrons."}, "notes": ["A Bader charge is not an oxidation state: in a salt it's usually smaller, and in an alloy it also counts how the atoms share the space.", "Our own script averages the atoms' charges, and gives any maximum of the density on a bond between two like atoms of a non-metal or metalloid to those atoms."], "caution": "The crystal's structure or ground state is in some doubt; see the notes after the results.", "values": {"mean_charges_e": {"Ca": 1.43, "Se": -1.54}, "mean_basin_volumes_Å3": {"Ca": 15.5, "Se": 38.4}, "electrons_outside_the_atoms_per_formula_unit": 0.91}, "structure": {"cell": {"a": 7.194, "b": 12.459, "c": 7.195, "beta": 109.5}, "sites": [["Ca", "4i", 0.2534, 0, 0.7481], ["Ca", "8j", 0.2471, 0.3355, 0.7477], ["Se", "2a", 0, 0, 0], ["Se", "4g", 0, 0.3324, 0], ["Se", "4h", 0, 0.1666, 0.5]], "relaxed_in": "r²SCAN+rVV10", "starting_structure": "a calculated one from the Alexandria database"}, "ground_state": {"method": "r²SCAN+rVV10", "program": "our DFT code", "energy_above_hull_meV_per_atom": 50, "magnetic_order": "none"}, "notes_on_the_results": {"notes": ["The density has maxima away from the nuclei, whose 0.91 electrons per formula unit belong to no atom.", "The basins leave out 6% of the cell, where the density is under 0.001 electrons per bohr³ or belongs to no atom.", "The remaining notes are on the crystal's structure and ground state.", "At its size, the gap in r²SCAN+rVV10 is typically 20 to 40% too narrow, by our tests, and can be under half the real one."]}, "run_times": {"this_property": ["Our DFT code, r²SCAN+rVV10 single point with Bader charges (11 atoms, 135 k-points): 14 s on 16 vCPUs (AMD EPYC)."]}}